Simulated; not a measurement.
{"formula": "Ge3N4", "space_group": "Fd-3m", "property": "the elastic constants, and the bulk, shear and Young's moduli", "method": {"name": "small strains, starting from the crystal as relaxed in optB88-vdW", "program": "VASP 6.6.1", "run_in": "optB88-vdW", "as_run": ["VASP strained the relaxed crystal, in optB88-vdW."], "in_general": "The cell is strained slightly along each independent direction, its atoms are relaxed, and the elastic constants are read from the stresses, in the ground state's own method and magnetic order. The moduli are Hill's means for a dense polycrystal at 0 K. They say how a perfect crystal gives at first, and nothing of when it yields or breaks. Our DFT code, VASP or ABINIT gives the forces and stresses, and our own scripts fit the constants to them. Outside our DFT code they also relax the atoms, and they correct VASP's stress for its cutoff."}, "notes": ["VASP strained the relaxed crystal, in optB88-vdW."], "structure": {"origin_choice": 2, "cell": {"a": 8.308}, "sites": [["Ge", "8a", 0.125, 0.125, 0.125], ["Ge", "16d", 0.5, 0.5, 0.5], ["N", "32e", 0.2583, 0.2583, 0.2583]], "relaxed_in": "optB88-vdW", "starting_structure": "a calculated one from the Materials Project"}, "values": {"bulk_modulus_in_GPa": 212, "shear_modulus_in_GPa": 159, "Young's_modulus_in_GPa": 382}, "notes_on_the_results": {"notes": ["Elastic constants in GPa (atoms relaxed under strains of about 1%): C₁₁ = 348, C₁₂ = 144, C₄₄ = 215.", "A polycrystal, by Hill's mean: bulk modulus 212 GPa, shear modulus 159 GPa, Young's modulus 382 GPa, Poisson's ratio 0.20."]}, "run_times": {"this_calculation": ["The learned potential PET-OMat, finite-difference Hessian to precondition DFT's relaxation, 2 runs (14 atoms): 9 s each on 4 vCPUs (AMD EPYC).", "VASP, optB88-vdW relaxation in a fixed cell for the elastic constants, 2 runs (14 atoms, 5×5×5 k-mesh, 3 steps): 3.0 to 3.2 min each on 16 vCPUs (AMD EPYC).", "Together these used 1.7 vCPU-hours."]}}